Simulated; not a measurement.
{"title": "HF breaking the Si–Ge back bond of (*Ge)(*Si)(*SiH)SiF, on Si(100)-(2×1), with one H on each dimer atom", "sort": "cleavage of a back bond", "process": "chemical etching, by neutral molecules or atoms in a vacuum, with no ions, light or solvent", "equation": "(*Ge)(*Si)(*SiH)SiF + HF(g) → (*Si)(*SiH)SiF₂ + *GeH", "notation": "A star marks an atom that is bound to the rest of the solid, a dot a dangling bond, and (g) one molecule or atom in the gas.", "surface": "Si(100)-(2×1), with one H on each dimer atom. Ge took the place of one of the Si atoms that bind the reacting atom to the solid. On the reacting Si atom, F took the place of H.", "molecules": ["HF, hydrogen fluoride"], "series": [{"series": "A molecule breaks one of a surface atom's bonds (the etchant: HF; the surface: Si(100)-(2×1), with one H on each dimer atom; the site: 1; the bond: to *Ge (a back bond); the atom's end groups: F; the atom's bonds to the solid: 3; the atom's replaced neighbours: 1 Ge)", "what_changes": "the proton's relay", "here": "none"}, {"series": "A molecule breaks one of a surface atom's bonds (the etchant: HF; the proton's relay: none; the surface: Si(100)-(2×1), with one H on each dimer atom; the site: 1; the atom's end groups: F; the atom's bonds to the solid: 3; the atom's replaced neighbours: 1 Ge; the kind of bond: one to the solid)", "what_changes": "the bond", "here": "to *Ge (a back bond)"}, {"series": "A molecule breaks one of a surface atom's bonds (the etchant: HF; the proton's relay: none; the surface: Si(100)-(2×1), with one H on each dimer atom; the site: 1; the atom's end groups: F; the atom's bonds to the solid: 3; the kind of bond: one to the solid)", "what_changes": "the atom's replaced neighbours, and where an atom has unlike bonds the one that breaks", "here": "1 Ge, bond to *Ge (a back bond)"}], "method": {"slab": "The slab was cut from the bulk crystal, with 7 atomic layers and an H-capped back. The lowest 2 layers and their H are held. For this record DFT relaxed all but the 32 held atoms of the slab's 80 (GeSi₅₅H₂₃F), in a periodic cell of 10.87 by 10.87 Å at 90° (1.18 nm²) that is 25 Å high.", "dft": "Plane-wave PAW DFT, with a cutoff of 570 eV (around which the plane waves fade out), a 2×2 mesh of k-points shifted from Γ by 0.5 and 0.5 of a step, Gaussian smearing of 0.01 eV and a dipole correction. Each gas is one molecule in a box, at the same cutoff. Structures were converged on r²SCAN+rVV10's own forces, to 0.03 eV/Å unless a doubt says otherwise, by our optimiser, in which a learned potential only chooses the next point. Each energy is then a single point with a search for lower electronic states, magnetic ones included. The values in HSE06-D3(BJ), rev-vdW-DF2, RPBE and ωB97M-V are such single points on r²SCAN+rVV10's structures, and not those methods' own minima or saddles. RPBE has no dispersion term, so can put a state that dispersion binds, as it does a large adsorbed molecule, far too high. The values on a finer k-mesh are single points on the same structures.", "search": "Paths were searched with the potential PET-MAD (PET-MAD-S 1.6, learned from r²SCAN without spin), with D3(BJ) added. From 1 choice of reacting atoms it relaxed 95 poses with the bonds half made, tried to climb from 1 of them to saddles, and drove the bonds from 10 other starts, and found 11 paths, repeats included. 2 of the lowest paths were then tried in DFT. The record gives one that runs downhill from the gas if there is one, and otherwise the lowest, preferring those without side reactions. Each saddle has a negative curvature in DFT, and was followed down on both sides. A lower path, or another reaction altogether, may exist. Any barrier between the gas and the path's start wasn't searched for in DFT. Beside those counts, a second search from 21 new starts, with another learned potential, offered DFT one further path. The lowest product was also sought by a second search, from new starts.", "clusters": "A value “on a cluster” is the slab's in ωB97M-V, plus the named method's less ωB97M-V's on H16F2GeSi8, which is cut from each structure around the reacting atoms, with H on its 12 cut bonds. A gas is its own cluster. Those runs are the DFT code's, all-electron and scalar-relativistic, with the functionals in x2c-TZVPPall with added diffuse functions, and with no counterpoise correction. CCSD(T) is on restricted Hartree–Fock orbitals, with a frozen core and frozen natural orbitals, in x2c-TZVPPall, and MP2 adds the step to x2c-QZVPPall with diffuse functions, without extrapolating. Whatever the cluster leaves out, such as most of a molecule's binding by dispersion, stays the hybrid's. As a test of the cut, the change from r²SCAN+rVV10 to ωB97M-V in the barrier differs by 0.01 eV between cluster and slab, or 1% of that value.", "zero_point_terms": "They are harmonic, from the vibrations of 12 atoms at and around the reacting bonds, with all the others held.", "warnings": "The optimiser's points go through the program's interface for dynamics, which can warn of a trajectory's energy whenever the search jumps to an unrelated structure. A real change of electronic state at a given structure shows against its single point, and is then listed as a doubt."}, "known_errors": ["Where 17 saddles from the same search were set against experiments, mostly for small molecules on silicon and metals, r²SCAN+rVV10's energy from the gas was off by 0.38 eV on average (70% of their mean size), and too low in 16. Against seven measured activation energies of eliminations from silanes, halodisilanes and germanes in the gas, r²SCAN+rVV10 with zero-point terms was off by 0.18 eV on average (8%), and missed our mark on the changes between like reactions (0.28 eV off, or about 100% of their mean size). On those molecules ωB97M-V (7%) and CCSD(T) (5%) met our marks. The highest step of one atom's removal didn't predict the measured activation energies of eight whole etches of Si and SiO₂, and missed our mark. Three of those, all by halogens or their atoms, had a stage for which no path to a stable product was found, and the other five were off by 0.8 eV on average (about 80%).", "In a random 44 steps with a whole barrier, a harder search from another seed moved that by a mean 0.04 eV (3%), and lowered no highest saddle by over 0.05 eV, but in two it found only a barrier 0.3 or 0.5 eV (5 or 48%) higher. Of eight with a partial or stray path, it lowered one by 1.05 eV (75% of those barriers' mean). Of 11 with no barrier, it gave a saddle in one. ", "Energies are electronic ones, extrapolated to no smearing, with no zero-point, thermal or entropy terms and no spin–orbit coupling. They hold for this slab and coverage, and the slab's size wasn't varied for this case."], "doubts": ["This is the flat monohydride, whereas a wafer that was last cleaned in HF is rougher and richer in H."], "reacting_bonds": {"mechanism_searched": "The reacting Si atom gains F, and the Ge atom from which it parts gains H.", "site_and_mechanism": "directly", "bonds_to_form": ["Si49–F81", "Ge48–H82"], "bonds_to_break": ["F81–H82", "Si49–Ge48"]}, "outcome": "One saddle was found on the path.", "values": [{"quantity": "barrier", "definition": "The energy of the saddle less that of the path's start.", "eV": {"r²SCAN+rVV10": 1.48, "CCSD(T) on a cluster": 1.79, "HSE06-D3(BJ)": 1.63, "rev-vdW-DF2": 1.42, "RPBE": 1.53, "ωB97M-V": 1.67, "r²SCAN+rVV10 on a finer k-mesh": 1.48}, "agreement": "The slab's 4 methods with dispersion span 0.25 eV, or 17% of r²SCAN+rVV10's value.", "zero_point_term_to_add_eV": {"r²SCAN+rVV10": -0.11}}, {"quantity": "saddle's energy from the gas", "definition": "The energy of the saddle less that of the reactants apart. It's negative where the saddle lies below the gas's level.", "eV": {"r²SCAN+rVV10": 1.1, "CCSD(T) on a cluster": 1.46, "HSE06-D3(BJ)": 1.31, "rev-vdW-DF2": 1.1, "RPBE": 1.46, "ωB97M-V": 1.31, "r²SCAN+rVV10 on a finer k-mesh": 1.1}, "agreement": "The slab's 4 methods with dispersion agree on the sign, and span 0.21 eV, or 19% of r²SCAN+rVV10's value. RPBE, without dispersion, has the same sign as r²SCAN+rVV10.", "zero_point_term_to_add_eV": {"r²SCAN+rVV10": -0.05}}, {"quantity": "reverse barrier", "definition": "The energy of the saddle less that of the path's end.", "eV": {"r²SCAN+rVV10": 1.82, "CCSD(T) on a cluster": 2.07, "HSE06-D3(BJ)": 1.8, "rev-vdW-DF2": 1.68, "RPBE": 1.65, "ωB97M-V": 2.01, "r²SCAN+rVV10 on a finer k-mesh": 1.82}, "agreement": "The slab's 4 methods with dispersion span 0.33 eV, or 18% of r²SCAN+rVV10's value.", "zero_point_term_to_add_eV": {"r²SCAN+rVV10": -0.06}}, {"quantity": "adsorption energy", "definition": "The energy of the path's start less that of the reactants apart. It's negative where the gas binds, before it reacts. Only places near the reacting sites were searched.", "eV": {"r²SCAN+rVV10": -0.38, "CCSD(T) on a cluster": -0.33, "HSE06-D3(BJ)": -0.32, "rev-vdW-DF2": -0.33, "RPBE": -0.07, "ωB97M-V": -0.37, "r²SCAN+rVV10 on a finer k-mesh": -0.38}, "agreement": "The slab's 4 methods with dispersion agree on the sign, and span 0.06 eV, or 16% of r²SCAN+rVV10's value. RPBE, without dispersion, has the same sign as r²SCAN+rVV10.", "zero_point_term_to_add_eV": {"r²SCAN+rVV10": 0.07}}, {"quantity": "reaction energy", "definition": "The energy of the path's end less that of the reactants apart. It's negative where the step releases energy. The product is the minimum in which this path ends, and may not be the lowest.", "eV": {"r²SCAN+rVV10": -0.72, "CCSD(T) on a cluster": -0.61, "HSE06-D3(BJ)": -0.5, "rev-vdW-DF2": -0.58, "RPBE": -0.19, "ωB97M-V": -0.7, "r²SCAN+rVV10 on a finer k-mesh": -0.72}, "agreement": "The slab's 4 methods with dispersion agree on the sign, and span 0.22 eV, or 31% of r²SCAN+rVV10's value. RPBE, without dispersion, has the same sign as r²SCAN+rVV10.", "zero_point_term_to_add_eV": {"r²SCAN+rVV10": 0.01}}], "rate_constants": {"about": "log₁₀ of rates in s⁻¹ over one saddle at one site, by harmonic transition-state theory. Each takes its method's energies, and r²SCAN+rVV10's quantum vibrations of the atoms that the zero-point terms cover, with those under 50 cm⁻¹ raised to that. The spread is that of the methods with dispersion. It isn't the whole error, since tunnelling, other paths, anharmonic motion and the other atoms' entropy are left out. None is given where a barrier is too low for the theory, or from a molecule that the method binds by under 3kT. They haven't been checked against measurements, and aren't rates of growth or etching.", "tables": [{"of": "From the gas over the saddle. It's for a free site and an ideal gas at 1 Torr, and holds while adsorbed molecules mostly desorb again. None is given where they would mostly fill the site.", "rates": [{"celsius": 25, "log10_per_second": {"r²SCAN+rVV10": -14.6, "CCSD(T) on a cluster": -20.6, "HSE06-D3(BJ)": -18.2, "rev-vdW-DF2": -14.5, "RPBE": -20.8, "ωB97M-V": -18.1}, "spread_in_decades": 6.1}, {"celsius": 250, "log10_per_second": {"r²SCAN+rVV10": -7.1, "CCSD(T) on a cluster": -10.5, "HSE06-D3(BJ)": -9.1, "rev-vdW-DF2": -7.0, "RPBE": -10.6, "ωB97M-V": -9.1}, "spread_in_decades": 3.5}, {"celsius": 600, "log10_per_second": {"r²SCAN+rVV10": -2.9, "CCSD(T) on a cluster": -5.0, "HSE06-D3(BJ)": -4.2, "rev-vdW-DF2": -2.9, "RPBE": -5.1, "ωB97M-V": -4.1}, "spread_in_decades": 2.1}]}, {"of": "From the path's start over the saddle. The molecule can desorb instead, so this doesn't rank gases by how readily they react.", "rates": [{"celsius": 25, "log10_per_second": {"r²SCAN+rVV10": -10.8, "CCSD(T) on a cluster": -16.1, "HSE06-D3(BJ)": -13.4, "rev-vdW-DF2": -10.0, "RPBE": null, "ωB97M-V": -14.1}, "spread_in_decades": 6.1}, {"celsius": 250, "log10_per_second": {"r²SCAN+rVV10": -0.9, "CCSD(T) on a cluster": -3.9, "HSE06-D3(BJ)": -2.4, "rev-vdW-DF2": -0.5, "RPBE": null, "ωB97M-V": -2.8}, "spread_in_decades": 3.4}, {"celsius": 600, "log10_per_second": {"r²SCAN+rVV10": 4.3, "CCSD(T) on a cluster": 2.5, "HSE06-D3(BJ)": 3.4, "rev-vdW-DF2": 4.6, "RPBE": null, "ωB97M-V": 3.2}, "spread_in_decades": 2.1}]}, {"of": "Backwards from the path's end over the saddle.", "rates": [{"celsius": 25, "log10_per_second": {"r²SCAN+rVV10": -17.1, "CCSD(T) on a cluster": -21.2, "HSE06-D3(BJ)": -16.7, "rev-vdW-DF2": -14.6, "RPBE": -14.2, "ωB97M-V": -20.2}, "spread_in_decades": 6.6}, {"celsius": 250, "log10_per_second": {"r²SCAN+rVV10": -4.1, "CCSD(T) on a cluster": -6.4, "HSE06-D3(BJ)": -3.9, "rev-vdW-DF2": -2.7, "RPBE": -2.4, "ωB97M-V": -5.8}, "spread_in_decades": 3.7}, {"celsius": 600, "log10_per_second": {"r²SCAN+rVV10": 2.9, "CCSD(T) on a cluster": 1.5, "HSE06-D3(BJ)": 3.0, "rev-vdW-DF2": 3.7, "RPBE": 3.9, "ωB97M-V": 1.8}, "spread_in_decades": 2.2}]}]}, "notes": ["A separate search over sites and conformers found no product of this equation alone that lies more than 0.05 eV below this path's."], "states": {"about": "All of these are r²SCAN+rVV10's, unless a key names another method. An atom's number is its place in the cell, and a bonded neighbour is any atom within about 1.3 times the sum of the covalent radii, which at a saddle can be a mere contact. Energies count from the surface before the step, with any arriving gas far away. An imaginary wavenumber is from DFT's curvature along a direction that the optimiser's model gave, so its size is a lower limit. Stiff vibrations are the harmonic ones above 1300 cm⁻¹, of the atoms around the reacting bonds alone. Bader's charges are left out where their basins were doubtful, and on a slab with covalent bonds between like atoms, where their signs can mislead. Löwdin's are on another scale, and are too positive by the electrons that their orbitals miss, as their mean shows. A slab's gap and edges are those of the whole thin slab at its k-points, surface states and underside included, so they aren't the material's own. Those points omit Γ, so they can overstate even the slab's gap, and serve only to compare states. Where a molecule has no bound empty level, its LUMO is a state of its box. The dipole is the whole cell's, and is positive where its positive end is on top.", "in_order": [{"state": "the surface before the step", "is": "a minimum", "lengths_Å": {"Si49–Ge48": 2.39}, "stiff_vibrations_per_cm": [2160, 2167], "bonded_neighbours_Å": {"Ge48": "Si49 2.39, Si56 2.39, Si36 2.40, Si33 2.41", "Si49": "F80 1.61, Si41 2.35, Si52 2.41, Ge48 2.39"}, "loewdin_charges_e": {"Ge48": -0.13, "Si49": 0.72, "mean of all atoms": 0.04}, "gap_eV": {"r²SCAN+rVV10": 1.65, "HSE06-D3(BJ)": 2.08}, "band_edges_from_the_vacuum_eV": {"r²SCAN+rVV10": {"highest_filled": -5.41, "lowest_empty": -3.76}, "HSE06-D3(BJ)": {"highest_filled": -5.66, "lowest_empty": -3.58}}, "dipole_e_Å": -0.09}, {"state": "the arriving gas", "is": "a molecule of HF", "lengths_Å": {"F81–H82": 0.92}, "stiff_vibrations_per_cm": [4095], "bonded_neighbours_Å": {"F81": "H82 0.92", "H82": "F81 0.92"}, "loewdin_charges_e": {"F81": -0.46, "H82": 0.53, "mean of all atoms": 0.04}, "homo_lumo_gap_eV": {"r²SCAN+rVV10": 9.73, "HSE06-D3(BJ)": 10.74}}, {"state": "the path's start", "is": "a minimum", "energy_eV": -0.38, "lengths_Å": {"Si49–F81": 3.51, "Ge48–H82": 3.25, "F81–H82": 0.93, "Si49–Ge48": 2.38}, "stiff_vibrations_per_cm": [2160, 2177, 3790], "bonded_neighbours_Å": {"Ge48": "Si49 2.38, Si56 2.39, Si36 2.39, Si33 2.40", "Si49": "F80 1.65, Si41 2.35, Si52 2.41, Ge48 2.38", "F81": "H82 0.93", "H82": "F81 0.93"}, "loewdin_charges_e": {"Ge48": -0.12, "Si49": 0.67, "F81": -0.47, "H82": 0.49, "mean of all atoms": 0.04}, "gap_eV": {"r²SCAN+rVV10": 1.64, "HSE06-D3(BJ)": 2.07}, "dipole_e_Å": -0.06}, {"state": "the saddle", "is": "a saddle", "energy_eV": 1.1, "lengths_Å": {"Si49–F81": 1.94, "Ge48–H82": 1.92, "F81–H82": 1.07, "Si49–Ge48": 2.81}, "angles_deg": {"H82–F81–Si49": 82, "Ge48–Si49–F81": 74, "F81–H82–Ge48": 157, "Si49–Ge48–H82": 47}, "imaginary_wavenumber_per_cm": 442, "stiff_vibrations_per_cm": [1774, 2154, 2167], "bonded_neighbours_Å": {"Ge48": "H82 1.92, Si36 2.39, Si56 2.40, Si33 2.42, Si49 2.81", "Si49": "F80 1.63, F81 1.94, Si41 2.35, Si52 2.41, Ge48 2.81", "F81": "H82 1.07, Si49 1.94", "H82": "F81 1.07, Ge48 1.92"}, "loewdin_charges_e": {"Ge48": -0.27, "Si49": 0.92, "F81": -0.38, "H82": 0.36, "mean of all atoms": 0.04}, "gap_eV": {"r²SCAN+rVV10": 1.6, "HSE06-D3(BJ)": 2.01}, "dipole_e_Å": -0.11}, {"state": "the path's end", "is": "a minimum", "energy_eV": -0.72, "lengths_Å": {"Si49–F81": 1.6, "Ge48–H82": 1.54, "F81–H82": 2.27, "Si49–Ge48": 3.53}, "stiff_vibrations_per_cm": [2018, 2155, 2180], "bonded_neighbours_Å": {"Ge48": "H82 1.54, Si36 2.37, Si33 2.38, Si56 2.38", "Si49": "F81 1.60, F80 1.62, Si52 2.39, Si41 2.41", "F81": "Si49 1.60", "H82": "Ge48 1.54"}, "loewdin_charges_e": {"Ge48": 0.03, "Si49": 1.2, "F81": -0.47, "H82": -0.07, "mean of all atoms": 0.04}, "gap_eV": {"r²SCAN+rVV10": 1.75, "HSE06-D3(BJ)": 2.19}, "dipole_e_Å": -0.18}]}, "structures": {"about": "Positions in Å of the reacting groups and the atoms that hold them, with the vacuum along +z. The minima and saddles are r²SCAN+rVV10's. The slab is periodic in its plane, so two bonded atoms may be printed a cell apart.", "the path's start": "Si33 -0.03 5.46 12.47; Si36 2.74 2.70 12.23; Si41 4.16 6.74 13.72; Ge48 1.41 4.00 13.74; Si49 3.27 4.92 14.90; Si52 4.96 3.20 14.95; Si56 0.50 2.17 14.98; F80 2.81 5.33 16.43; F81 0.17 5.53 16.44; H82 1.09 5.49 16.61", "the saddle": "Si33 -0.02 5.43 12.46; Si36 2.75 2.74 12.27; Si41 4.19 6.76 13.72; Ge48 1.46 4.04 13.79; Si49 3.63 5.06 15.25; Si52 5.00 3.10 14.97; Si56 0.49 2.17 14.94; F80 4.40 5.51 16.61; F81 2.04 5.49 16.27; H82 1.57 5.04 15.43", "the path's end": "Si33 -0.08 5.46 12.39; Si36 2.75 2.71 12.20; Si41 4.21 6.73 13.88; Ge48 1.31 3.97 13.60; Si49 3.97 5.10 15.63; Si52 5.09 3.09 15.01; Si56 0.50 2.20 14.98; F80 5.03 5.60 16.74; F81 2.65 5.00 16.54; H82 2.28 4.94 14.30"}, "run_times": ["r²SCAN+rVV10 relaxation, with the learned potential PET-MAD choosing the steps, 7 runs (80 to 82 atoms): 33 to 234 s each on 16 vCPUs (AMD EPYC, AMD EPYC 9755, Intel Xeon).", "r²SCAN+rVV10 single point, with a search for lower electronic states, 11 runs (80 to 82 atoms): 53 to 407 s each on 16 vCPUs (AMD EPYC, Intel Xeon).", "search for the step's paths with the learned potential PET-MAD and D3(BJ) (82 atoms): 815 s on 16 vCPUs (Intel Xeon).", "starts for a second search with the learned potential PET-MAD and D3(BJ) (82 atoms): 253 s on 8 vCPUs (AMD EPYC).", "searches for saddles and their ends with a learned potential, and not DFT (82 atoms): 31 s on one shared H100.", "single points on a second search's paths with the learned potential PET-MAD and D3(BJ) (82 atoms): 33 s on 4 vCPUs (AMD EPYC).", "r²SCAN+rVV10 relaxation of a molecule in the DFT code, with the learned potential PET-MAD choosing the steps (2 atoms): 11 s on 8 vCPUs (AMD EPYC).", "r²SCAN+rVV10 single point of a molecule in the DFT code, with a search for lower electronic states, 2 runs (2 atoms): 13 to 17 s each on 8 vCPUs (AMD EPYC).", "r²SCAN+rVV10 search for saddles and their ends in the DFT code, with the learned potential PET-MAD choosing the steps (82 atoms): 693 s on 16 vCPUs (AMD EPYC 9755).", "search for the lowest product with the learned potential PET-MAD and D3(BJ) (82 atoms): 213 s on 16 vCPUs (AMD EPYC).", "first guesses at the step's saddles with the learned potential PET-MAD and D3(BJ) (82 atoms): 321 s on 16 vCPUs (AMD EPYC).", "relaxations with a learned potential, and not DFT (82 atoms): 15 s on one shared H100.", "checks of the proposed structures with the learned potential PET-MAD and D3(BJ) (82 atoms): 20 s on 8 vCPUs (Intel Xeon).", "rev-vdW-DF2 single point of a molecule in the DFT code, with a search for lower electronic states (2 atoms): 9 s on 8 vCPUs (AMD EPYC).", "RPBE single point of a molecule in the DFT code, with a search for lower electronic states (2 atoms): 6 s on 8 vCPUs (AMD EPYC).", "HSE06-D3(BJ) single point of a molecule in the DFT code, with a search for lower electronic states (2 atoms): 12 s on 8 vCPUs (AMD EPYC).", "ωB97M-V single point of a molecule in the DFT code, with a search for lower electronic states (2 atoms): 30 s on 8 vCPUs (AMD EPYC).", "rev-vdW-DF2 single point, with a search for lower electronic states (80 atoms): 38 s on 16 vCPUs (AMD EPYC).", "RPBE single point, with a search for lower electronic states (80 atoms): 64 s on 16 vCPUs (Intel Xeon).", "HSE06-D3(BJ) single point, with a search for lower electronic states (80 atoms): 15 s on one H200.", "ωB97M-V single point, with a search for lower electronic states (80 atoms): 33 s on one H200.", "rev-vdW-DF2 single points on 3 structures in the DFT code, with a search for lower electronic states (82 atoms): 164 s on 16 vCPUs (AMD EPYC).", "RPBE single points on 3 structures in the DFT code, with a search for lower electronic states (82 atoms): 178 s on 16 vCPUs (Intel Xeon).", "HSE06-D3(BJ) single points on 3 structures in the DFT code, with a search for lower electronic states (82 atoms): 1,170 s on 16 vCPUs (Intel Xeon).", "ωB97M-V single points on 3 structures in the DFT code, with a search for lower electronic states (82 atoms): 6,301 s on 16 vCPUs (Intel Xeon).", "r²SCAN+rVV10 single points on 3 structures in the DFT code, with a search for lower electronic states (82 atoms): 1,491 s on 16 vCPUs (Intel Xeon).", "r²SCAN+rVV10 force constants by finite differences in the DFT code, 4 runs (80 to 82 atoms): 538 to 1,107 s each on 16 vCPUs (AMD EPYC, Intel Xeon).", "r²SCAN+rVV10 force constants by finite differences in the DFT code (2 atoms): 25 s on 8 vCPUs (AMD EPYC).", "single points of a molecule or a capped cluster in HSE06-D3(BJ), ωB97M-V, r²SCAN+rVV10, in a triple-zeta basis, in the DFT code, 5 runs (2 to 27 atoms): 3 to 68 s each on 8 vCPUs (AMD EPYC, Intel Xeon).", "CCSD(T) of a molecule or a capped cluster in a triple-zeta basis, with MP2 in a quadruple-zeta one, in the DFT code, 4 runs (25 to 27 atoms): 147 to 921 s each on 32 vCPUs (AMD EPYC, Intel Xeon).", "CCSD(T) of a molecule or a capped cluster in a triple-zeta basis, with MP2 in a quadruple-zeta one, in the DFT code (2 atoms): 4 s on 8 vCPUs (AMD EPYC)."]}